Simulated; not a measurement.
{"formula": "SrCo(SO4)2", "space_group": "R-3", "property": "magnetic ordering temperature, exchange couplings and magnons", "method": {"name": "r²SCAN+U (U = 2.3 eV on Co) fit to collinear orders' energies, with a classical Monte Carlo", "program": "The DFT code and UppASD 6.0.2", "known_error": "On oxides and fluorides with a U it was mostly too low, and came within a quarter of the measured ordering temperature for 7 of 9 in our first test but only 1 of 11 in a second, where it gave 0.1 to 2 times the measured one, and it was far too high for a ferromagnetic iodide."}, "notes": ["These values belong to the calculated collinear order, which may well not be the real one, and another order would have others.", "The couplings are from the energies of collinear orders, with the relaxed crystal held. 6 runs were made, in cells of up to 24 atoms. The k-meshes have 36 to 49 points.", "They are fitted to E = −Σ J e·e over pairs of unit vectors, so a positive J favours parallel spins. There are 3 couplings, out to 9.0 Å, which take in those of longer bonds. The fit has no separate term for one bond within that reach, at 8.31 Å, so its coupling is either missing or taken in by others. They have as many terms as there are energies, so nothing tests the fit.", "The Curie–Weiss temperature is much rougher than an ordering temperature, and can have the wrong sign where couplings compete.", "A coupling's neighbours are the number of such pairs that an atom of its first site has, on average.", "With the same couplings, quantum spins S would have mean-field and Curie–Weiss temperatures (S + 1)/S times as large as these classical ones.", "With a U the couplings and magnons may still be too strong. Classical spins order too low, which can hide that in the temperature.", "The remaining notes are on the crystal's structure and ground state.", "In our tests on oxides, the gap in r²SCAN with a U missed measured ones by 0.5 eV on average, and was about as often too wide as too narrow.", "r²SCAN+U can choose the wrong magnetic order, or give one to a crystal that really has none."], "caution": "Some of these results are doubtful; see the notes after them.", "structure": {"cell": {"a": 4.8, "c": 21.202}, "sites": [["Sr", "3a", 0, 0, 0], ["Co", "3b", 0, 0, 0.5], ["S", "6c", 0, 0, 0.247], ["O", "6c", 0, 0, 0.317], ["O", "18f", 0.0037, 0.2957, 0.2258]], "relaxed_in": "r²SCAN+U (U = 2.3 eV on Co)", "starting_structure": "a calculated one from the Alexandria database"}, "values": {"curie_temperature_K": 0.79, "mean_field_temperature_K": 1.4, "curie_weiss_temperature_K": 1.4, "model_keeps_the_order": true, "magnon_bandwidth_meV": 0.36, "spin_wave_stiffness_meV_Å2": 0.48, "exchange_stiffness_pJ_per_m": 0.0, "mean_spins_with_what_they_induce_μB": {"Co": 3.0}, "chief_couplings": [{"pair": "Co–Co", "distance_Å": 4.8, "neighbours": 6, "J_meV": 0.06}, {"pair": "Co–Co", "distance_Å": 7.59, "neighbours": 6, "J_meV": 0.0}, {"pair": "Co–Co", "distance_Å": 8.98, "neighbours": 6, "J_meV": 0.0}]}, "ground_state": {"method": "r²SCAN+U", "program": "dft", "energy_above_hull_meV_per_atom": 24, "magnetic_order": "ferromagnetic", "kind_of_order_is_decided_in_this_method": false}, "notes_on_the_results": {"notes": ["All of one atom's couplings add up to: Co +0.36 meV.", "In the model this order is stable against every small turn, so no spiral, canting or other order lies lower.", "In one direction its order has next to no stiffness, since its layers or chains are hardly coupled or since couplings cancel, and a lone layer or chain of such spins never quite orders. So the Monte Carlo's figure is only an estimate: the temperature at which the order spreads across the finite sample that was simulated, or across one of its layers. Whether and where the real crystal orders would depend on its anisotropy and on quantum fluctuations, which are left out.", "The magnons are from linear spin-wave theory without anisotropy. Their stiffness is the geometric mean of three principal values that run from 0.06 to 1.4 meV Å².", "The remaining notes are on the crystal's structure and ground state.", "The magnetic order is undecided, since the lowest states are too close to rank with confidence."]}, "run_times": {"this_property": ["r²SCAN+U single point, 4 runs (24 atoms, spin-polarised): from 9 s (36 k-points) to 15 s (45 k-points) on 16 vCPUs (AMD EPYC), summing to 47 s.", "r²SCAN+U single point, 2 runs (24 atoms, 49 k-points, spin-polarised): 13 to 15 s each on 4 vCPUs (AMD EPYC).", "UppASD, classical Heisenberg Monte Carlo temperature scan with the model's ground state and spin waves (1 spin and 9 couplings per cell, supercells of some thousands of spins): 34 s on 16 vCPUs (AMD EPYC).", "Together these used 23 vCPU-minutes."]}}